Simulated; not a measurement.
{"formula": "SrAlH5", "space_group": "Pbcm", "property": "Seebeck coefficient against doping and temperature", "of": {"carriers": "electrons"}, "method": {"name": "Boltzmann equation at a constant relaxation time, on HSE06's bands with spin–orbit coupling, as our own script fitted them to its levels and r²SCAN's", "program": "The DFT code and BoltzTraP2 26.3.1", "known_error": "In our only tests with gaps over 1 eV in r²SCAN, on three oxides and TiCoSb, whose gaps reach 2.2 eV, it fell short of all 14 measured coefficients, typically by a third. Our checks add no k-points between the lines that a note describes, so a value can occasionally be off by several times what they show, above all where many bands cross near an edge, as in a supercell."}, "notes": ["Each mass is that of one parabolic band with as many electrons and the same conductivity or Seebeck coefficient.", "The values without an axis are for grains of all orientations side by side.", "While one sign of carrier conducts, the coefficient depends on how the relaxation time changes with energy, and not on its length. The second set of values has scattering in proportion to the density of states, which in doped crystals missed measurements by more, nearly always falling short, and sometimes had the wrong sign.", "The highest power factor is sought among the dopings of 10¹⁷ to 10²¹ per cm³ that give the coefficient the carriers' own sign, and leave the Fermi level within 0.5 eV of the gap.", "Doping only moves the Fermi level in the static crystal's bands, which is crude at 10²¹ per cm³. Phonon drag and polarons are left out, and whether the crystal can be so doped or so heated isn't calculated.", "The remaining notes are on the crystal's structure and ground state.", "A real form can lie above another if it is made at high pressure or temperature. DFT can also misrank two forms, as r²SCAN puts rutile above anatase, and hcp Co above bcc.", "The gap in r²SCAN is typically 20 to 30% too narrow, by our tests."], "values": {"net_doping_per_cm3": [1e+18, 1e+19, 1e+20, 1e+21], "seebeck_coefficient_microvolt_per_K": {"300 K": [-459, -264, -98, -23], "600 K": [-548, -351, -166, -53], "900 K": [-602, -405, -215, -80]}, "seebeck_coefficient_with_scattering_by_density_of_states_microvolt_per_K": {"300 K": [-418, -225, -68, -3], "600 K": [-501, -305, -123, -15], "900 K": [-550, -352, -163, -28]}, "seebeck_coefficient_by_axis_microvolt_per_K": {"a": {"300 K": [-448, -253, -86, -21], "600 K": [-530, -333, -148, -46], "900 K": [-581, -384, -194, -72]}, "b": {"300 K": [-458, -263, -98, -21], "600 K": [-546, -350, -165, -50], "900 K": [-600, -403, -213, -76]}, "c": {"300 K": [-482, -286, -114, -31], "600 K": [-573, -376, -187, -63], "900 K": [-629, -431, -239, -95]}}, "conductivity_over_relaxation_time_1e18_per_ohm_m_s": {"300 K": [0.047, 0.47, 4.6, 36], "600 K": [0.045, 0.45, 4.4, 36], "900 K": [0.043, 0.43, 4.2, 36]}, "conductivity_over_relaxation_time_by_axis_1e18_per_ohm_m_s": {"a": {"300 K": [0.03, 0.29, 2.5, 14], "600 K": [0.026, 0.25, 2.3, 14], "900 K": [0.022, 0.22, 2.1, 14]}, "b": {"300 K": [0.092, 0.91, 8.8, 68], "600 K": [0.088, 0.88, 8.5, 67], "900 K": [0.084, 0.83, 8.1, 66]}, "c": {"300 K": [0.019, 0.2, 2.3, 27], "600 K": [0.022, 0.23, 2.4, 27], "900 K": [0.024, 0.24, 2.5, 27]}}, "fermi_level_above_the_conduction_band_bottom_eV": {"300 K": [-0.07, -0.01, 0.09, 0.42], "600 K": [-0.2, -0.08, 0.07, 0.41], "900 K": [-0.35, -0.17, 0.03, 0.4]}, "conductivity_mass_in_electron_masses": {"300 K": [0.6, 0.6, 0.62, 0.78], "600 K": [0.62, 0.62, 0.64, 0.78], "900 K": [0.65, 0.65, 0.66, 0.79]}, "seebeck_mass_in_electron_masses": {"300 K": [0.77, 0.76, 0.76, 0.78], "600 K": [0.76, 0.76, 0.76, 0.89], "900 K": [0.78, 0.78, 0.78, 0.93]}, "highest_power_factor_over_relaxation_time_1e10_W_per_m_K2_s": {"300 K": 4.6, "600 K": 12, "900 K": null}, "doping_at_that_power_factor_per_cm3": {"300 K": 5e+19, "600 K": 2e+20, "900 K": null}, "seebeck_coefficient_at_that_power_factor_microvolt_per_K": {"300 K": -136, "600 K": -135, "900 K": null}, "gap_of_these_bands_eV": 3.85}, "structure": {"cell": {"a": 4.633, "b": 12.482, "c": 5.023}, "sites": [["Sr", "4d", 0.2227, 0.0966, 0.25], ["Al", "4d", 0.2212, 0.8358, 0.25], ["H", "4c", 0.9527, 0.25, 0], ["H", "4d", 0.0993, 0.4077, 0.25], ["H", "4d", 0.4871, 0.2617, 0.25], ["H", "8e", 0.3185, 0.5785, 0.5022]], "relaxed_in": "r²SCAN", "starting_structure": "a measured one, of the deuterated compound, from the Crystallography Open Database"}, "ground_state": {"method": "r²SCAN", "program": "dft", "energy_above_hull_meV_per_atom": 8, "magnetic_order": "none"}, "notes_on_the_results": {"notes": ["The bands are r²SCAN's, corrected by a fit to HSE06's own levels at 53 k-points. Near the edges the fit misses a point that is left out of it by about 3 meV, on average.", "The bands have a gap of 3.85 eV, against a gap of 3.40 eV in r²SCAN with spin–orbit coupling.", "The sums count the calculated bands' states within 1.2 eV of the band edges, with BoltzTraP2's limit on the Fermi function's argument (fd._FD_XMAX) set to 60. For the second set, our script finds the mean squared velocity at each energy in bins of 0.005 meV, on up to eight randomly shifted k-meshes.", "BoltzTraP2 interpolated the bands from 1,080 k-points that symmetry leaves distinct, and misses further points near the edges by about 1 meV. The crystal's lattice planes lie up to 12.5 Å apart, so each k-point near a band edge was put on a line of 16 across the zone, at right angles to those planes. As a check, the sums were repeated with lines of half as many, and with a Fourier series that is smoother from one line to the next, each time with other random shifts. That changes the given tables of Seebeck coefficients and conductivities by 3% or less, with a coefficient's size taken as at least 86 μV/K and at most 500. Any that it changes by over 5%, or doesn't give, is null, as is an axis's coefficient wherever its conductivity is. So is any mass or power factor that rests on one, or itself changes by over 10%, or whose best doping isn't settled.", "The remaining notes are on the crystal's structure and ground state.", "The crystal lies 8 meV per atom above another structure of this formula, one from the Materials Project in space group P2_12_12_1."]}, "run_times": {"this_property": ["r²SCAN+SOC single point with band energies, 5 runs (28 atoms, 32 k-points): from 7 s (bands at 8 k-points) to 26 s (bands at 106 k-points) on 16 vCPUs (AMD EPYC), summing to 73 s.", "Gaussian-process model of a hybrid's correction to the bands, 3 runs: 1 s each on 4 vCPUs (AMD EPYC), summing to 3 s.", "HSE06+SOC single point with band energies, 2 runs (28 atoms, 18 k-points, light settings): 83 s (bands at 25 k-points) and 2.2 min (bands at 20 k-points) on 16 vCPUs.", "r²SCAN+SOC single point with band energies, 5 runs (28 atoms, 32 k-points): from 51 s (bands at 171 k-points) to 82 s (bands at 172 k-points) on 16 vCPUs (Intel Xeon), summing to 5.2 min.", "BoltzTraP2, band interpolation and Boltzmann transport, 3 runs (28 atoms, 10 bands): from 15 s (569 irreducible k-points) to 27 s (1,080 irreducible k-points) on 4 vCPUs (AMD EPYC), summing to 63 s.", "Together these used 2.7 vCPU-hours."]}}